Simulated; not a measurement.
{"formula": "MgZn17In", "space_group": "R3m", "property": "relaxed structure and formation energy", "method": {"name": "r²SCAN", "program": "dft", "known_error": "On alloys and other crystals with few anions or none in our tests, it missed measured formation enthalpies by 0.05 eV per atom and volumes by 1.5% on average. Its competing phases and elements may have used any of our builds. Put on one zero, their energies agreed within 0.13 meV per atom in nine of ten, but about one magnetic run in fifty ended in another state."}, "notes": ["DFT took every step of the relaxation. No distortion of lower symmetry was looked for, except any that an order of spins or orbitals brings, so the crystal may be unstable against one.", "The hull is built from a list of measured and predicted phases of these elements, in the same method. Most of those were relaxed by a learned potential and then loosely by DFT, which in a few left the potential's cell as it was.", "The states at the Fermi level are averaged over about 0.1 eV.", "A label such as Zn1 counts that element's sites, in the structure's order.", "The formation energy is relative to hcp Mg, hcp Zn and tetragonal In.", "Our list of phases has no other structure of this formula, so none was compared."], "caution": "Some of these results are doubtful; see the notes after them.", "structure": {"cell": {"a": 8.768, "c": 13.397}, "sites": [["Mg", "3a", 0, 0, 0.0187], ["Zn", "3a", 0, 0, 0.2429], ["Zn", "3a", 0, 0, 0.4373], ["Zn", "9b", 0.1666, 0.8334, 0.1683], ["Zn", "9b", 0.1683, 0.8317, 0.8294], ["Zn", "9b", 0.1663, 0.8337, 0.5201], ["Zn", "18c", 0.0233, 0.3587, 0.0036], ["In", "3a", 0, 0, 0.7313]], "relaxed_in": "r²SCAN", "before_relaxation": {"source": "a calculated one from the Alexandria database", "space_group": "R3m", "cell": {"a": 9.079, "c": 13.135}, "sites": [["Mg", "3a", 0, 0, 0], ["Zn", "3a", 0, 0, 0.2362], ["Zn", "3a", 0, 0, 0.448], ["Zn", "9b", 0.1652, 0.8348, 0.1701], ["Zn", "9b", 0.1656, 0.8344, 0.824], ["Zn", "9b", 0.1704, 0.8296, 0.5197], ["Zn", "18c", 0.0295, 0.3615, 0.004], ["In", "3a", 0, 0, 0.6963]]}}, "values": {"formation_energy_eV_per_atom": 0.032, "energy_above_hull_meV_per_atom": 62, "cohesive_energy_eV_per_atom": 1.5, "band_gap_eV": 0.0, "states_at_fermi_level_per_eV_per_atom": 0.3, "unenhanced_sommerfeld_coefficient_mJ_per_K2_per_mol_of_atoms": 0.7, "density_g_per_cm3": 6.98, "volume_Å3_per_atom": 15.65, "magnetic_order": "none", "dimensions_of_bonding": 3, "is_polar": true, "nearest_neighbours_Å": {"Zn–Zn": 2.52, "Zn–In": 2.87, "Mg–Zn": 3.0}, "neighbours": {"Mg": "16 Zn at 3.00 to 3.37 Å", "Zn1": "13 Zn at 2.61 to 2.99 Å and 1 Mg at 3.00 Å", "Zn2": "13 Zn at 2.61 to 3.03 Å", "Zn3": "10 Zn at 2.52 to 2.72 Å and 1 Mg at 3.23 Å", "Zn4 and Zn5": "9 Zn at 2.52 to 2.80 Å, 1 In at 2.87 to 3.02 Å and 1 Mg at 3.16 to 3.37 Å", "Zn6": "10 Zn at 2.60 to 3.03 Å, 1 Mg at 3.05 Å and 1 In at 3.13 Å", "In": "12 Zn (3 at 2.87, 3 at 3.02 and 6 at 3.13 Å)"}, "shortest_distances_of_other_pairs_Å": {"Mg–In": 3.85}, "lowest_mixture_of_other_formulas": [{"formula": "Zn", "share_of_atoms": 0.579}, {"formula": "Mg2Zn11", "space_group": "Pm-3", "share_of_atoms": 0.342, "formation_energy_eV_per_atom": -0.084, "structure_is_from": "the Materials Project"}, {"formula": "ZnIn2", "space_group": "Fm-3m", "share_of_atoms": 0.079, "formation_energy_eV_per_atom": -0.011, "structure_is_from": "Alexandria"}], "energy_above_that_mixture_meV_per_atom": 62}, "notes_on_the_results": {"notes": ["The crystal's relaxation moved far from the starting structure.", "Started from a learned potential's guess instead, DFT relaxes the crystal into another form, which isn't clearly lower.", "No lower state came from starting with parallel spins."]}, "run_times": {"relaxation_and_ground_state": ["The learned potential PET-MAD, first guess at the structure, which DFT may not use (19 atoms): 22 s on 4 vCPUs (AMD EPYC).", "r²SCAN single point, 4 runs (19 atoms): from 31 s (32 k-points, spin-polarised) to 43 s (112 k-points, light settings) on 4 vCPUs (Intel Xeon), summing to 2.4 min.", "r²SCAN single point, 6 runs (19 atoms): from 9 s to 39 s (both of those: 112 k-points, spin-polarised, light settings) on 16 vCPUs, summing to 2.0 min.", "r²SCAN relaxation, 4 runs (19 atoms): from 11 s (50 k-points, 8 steps) to 58 s (400 k-points, 9 steps) on 16 vCPUs, summing to 2.1 min.", "r²SCAN single point with band energies (19 atoms, 175 k-points, bands at 98 k-points): 27 s on 16 vCPUs (Intel Xeon).", "Together these used 84 vCPU-minutes."]}}